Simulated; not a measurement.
{"material": "amorphous SiO₂/largely crystalline HfO₂ with an oxide layer of 75% Y and 25% Ge", "family": "dipole layers between amorphous silica and largely crystalline hafnia", "design": {"dopant": "Y", "codopant": "Ge", "share": 25}, "added_cations_1e14_per_cm2": {"Ge": 1.81, "Y": 5.44}, "method": "Learned potentials made this structure. NEP89 quenched the two films, and PET-MAD relaxed them, and then, with every mass set to 25 u, melted the middle of the stack at 5000 K, held it at 3200 K for 4.5 ps, cooled it to 1400 K in 9 ps and then to 100 K, and relaxed it. r²SCAN at 500 eV (PAW, Γ point, dipole correction) then relaxed it for up to 12 steps, towards 0.12 eV/Å. Atoms tagged 0 stayed where the potentials put them, and those tagged 2 moved as one body. The undoped stacks' and crystalline oxides' values were calculated beforehand in the DFT code, with the same PAW files. A threshold shift is the vacuum step of a blank, which is the same stack with a layer of HfO₂, less this stack's.", "check_against_measurements": "This method missed its check: for six elements, differences between mean shifts were 0.32 V off, where 0.25 was allowed and predicting no change gives 0.44. That supports a large change's direction, and not its size. The other quantities are unchecked. No measured shift was compared for Ge. Measured with Y alone, in other stacks: −0.14 V for 0.1 nm of its oxide, and −0.22 V for 0.7 nm (Zheng et al., IEEE Transactions on Electron Devices, 2022).", "limits": "There is no silicon channel, gate metal or fixed charge, and the layer was put at the interface by hand. The potentials have no explicit long-range electrostatics. PET-MAD's energies favour large dipoles more than r²SCAN's do, so it probably exaggerates differences between layers. The slab's free faces can set its gap. The melt's height is fixed by an assumed volume for each oxide, which the added thickness mostly repeats.", "note": "This is one small glass. Its step scatters from glass to glass by 0.6 to 1.2 V, depending on the layer, so only the mean of many is a prediction. A state's shares are as the DFT code divides it among the atoms, and another division would give other shares.", "zero_of_the_shifts": "The blank only adds HfO₂ to HfO₂, which should shift nothing, yet its vacuum step lies 0.26 ± 0.05 V from that of the stack with no layer, for an unknown cause. So the zero of these shifts is unsure by about that much, and those from the blank were mostly more negative than the measured ones.", "threshold_shift_of_all_cells_V": {"mean": -0.322, "standard_error": 0.075, "cells": 128, "mean_from_the_stack_with_no_layer": -0.057}, "r2SCAN": {"vacuum_step_hafnia_less_silica_eV": -1.69, "slab_gap_eV": 3.227, "highest_filled_state_shares": {"O": 0.95, "Si": 0.04, "Hf": 0.0, "Y": 0.01, "Ge": 0.0}, "lowest_empty_state_shares": {"O": 0.4, "Si": 0.0, "Hf": 0.6, "Y": 0.0, "Ge": 0.0}, "threshold_shift_V": 0.17, "largest_force_left_eV_per_angstrom": 0.125, "dopants": {"Ge": {"effective_coordination_number": 3.91, "oxygen_bond_angstrom": 1.753, "share_of_its_oxygens_on_Si": 0.43, "share_of_its_oxygens_on_Hf": 0.29}, "Y": {"effective_coordination_number": 5.52, "oxygen_bond_angstrom": 2.266, "share_of_its_oxygens_on_Si": 0.48, "share_of_its_oxygens_on_Hf": 0.52}}, "Si_O_Si_bridges": 39, "oxygens_on_one_Si": 17, "O_O_bonds": 0}, "structure_from_the_learned_potentials": {"cell_angstrom": [10.5, 10.5, 29.0], "elements": "O Si O Si O O O Si O O Si Si O O Si Si O Si O Si O O O O O O Si O O Si Si O Si O O O O O O O O O Si O Si Si Si Si O O O O O O O O Si Si O O O O Si Si O O Si O O O O Si O O Hf O Hf O O O O O O O Hf Hf O Hf O O O O O O O O O O O Hf O Hf O O O Hf Hf O Hf O Hf O O O O Hf O O O O O Hf Hf Hf O Hf O Hf O O O O O Hf Hf O Hf Hf Hf O Hf O Hf O Y O O O Ge O Y Y O O O Ge O Y O O Y Y O O O", "tags": "100110101110011100010110001110011100100000011001011110001000101100111110121121111111111222122111222222212111222122212121222111112221211222211122111111111111111111111", "positions_angstrom": [[6.922, 1.863, 12.106], [8.084, 5.656, 6.629], [2.458, 1.23, 7.826], [0.608, 10.047, 12.652], [4.175, 6.248, 9.97], [4.621, 7.228, 5.534], [2.319, 3.39, 9.806], [8.967, 0.831, 7.214], [4.166, 7.406, 12.294], [6.168, 8.344, 10.845], [3.287, 1.023, 12.727], [7.81, 8.662, 6.831], [7.625, 8.585, 8.464], [9.339, 1.764, 11.6], [3.268, 6.535, 11.28], [6.718, 9.304, 9.651], [8.011, 5.58, 8.258], [2.859, 3.557, 5.796], [8.404, 7.239, 6.302], [5.07, 4.469, 15.279], [5.014, 1.647, 7.272], [8.552, 6.716, 15.303], [0.166, 0.671, 13.833], [6.356, 9.006, 6.199], [0.539, 3.223, 7.994], [4.599, 8.04, 7.998], [5.58, 2.151, 11.249], [9.506, 4.333, 10.263], [6.642, 6.825, 13.066], [5.016, 5.669, 5.948], [3.93, 6.607, 8.424], [7.67, 10.39, 10.426], [1.27, 7.417, 9.269], [2.823, 5.153, 12.027], [9.648, 1.973, 6.265], [4.716, 5.544, 7.526], [1.213, 1.146, 10.101], [10.43, 6.488, 8.982], [6.643, 5.344, 5.864], [5.637, 10.237, 8.788], [2.336, 6.854, 8.182], [2.965, 3.714, 7.408], [6.07, 1.26, 8.419], [4.832, 5.15, 19.908], [5.697, 8.021, 12.43], [10.417, 3.417, 6.475], [4.815, 8.59, 6.468], [3.686, 3.876, 12.485], [9.85, 0.458, 8.508], [10.354, 9.818, 11.212], [1.704, 10.487, 16.35], [2.2, 10.386, 12.413], [1.864, 7.183, 10.769], [3.967, 4.629, 5.202], [7.546, 1.38, 7.772], [0.984, 8.976, 9.074], [8.118, 0.714, 11.735], [3.644, 0.997, 6.683], [3.87, 9.921, 6.253], [9.304, 4.615, 6.245], [4.545, 0.966, 11.697], [1.226, 3.705, 5.493], [9.311, 5.387, 9.22], [0.533, 4.081, 14.882], [8.76, 9.914, 6.426], [3.258, 1.998, 5.437], [0.356, 10.388, 9.687], [5.707, 9.238, 13.445], [5.934, 2.215, 9.692], [8.509, 4.708, 13.02], [0.499, 3.408, 13.447], [2.073, 2.758, 8.36], [8.476, 5.36, 19.564], [3.062, 9.157, 21.977], [3.483, 1.013, 16.252], [3.113, 4.914, 18.044], [1.309, 8.043, 22.262], [8.183, 7.861, 20.121], [9.921, 8.068, 18.323], [3.451, 10.112, 18.764], [0.746, 5.743, 14.772], [6.384, 2.212, 18.067], [4.761, 2.267, 20.053], [1.026, 0.215, 19.503], [2.834, 1.206, 19.726], [3.105, 6.323, 19.679], [6.449, 4.813, 17.989], [10.06, 0.13, 23.365], [8.309, 4.228, 23.791], [4.808, 4.227, 23.798], [0.766, 7.941, 16.142], [8.311, 1.422, 23.74], [1.312, 9.482, 23.789], [10.06, 2.754, 18.041], [4.558, 5.926, 15.71], [1.45, 7.752, 20.113], [10.059, 9.158, 21.976], [8.308, 9.48, 23.791], [4.809, 6.67, 23.741], [3.061, 5.377, 23.367], [10.057, 1.38, 21.78], [3.062, 0.127, 23.368], [1.306, 6.671, 23.734], [0.117, 5.663, 17.469], [1.306, 1.423, 23.737], [10.014, 1.575, 19.658], [4.868, 3.676, 18.388], [8.265, 2.519, 20.213], [6.56, 0.128, 23.367], [3.062, 3.908, 21.976], [8.308, 2.792, 22.265], [8.624, 0.262, 19.074], [6.556, 3.908, 21.978], [3.061, 1.381, 21.785], [4.81, 9.478, 23.794], [1.283, 3.832, 18.162], [6.554, 6.631, 21.785], [6.6, 7.612, 17.946], [6.557, 9.159, 21.975], [1.349, 2.675, 20.07], [10.059, 6.63, 21.781], [8.308, 8.043, 22.265], [6.558, 5.376, 23.369], [10.067, 6.496, 19.629], [1.223, 5.244, 19.683], [8.145, 8.962, 18.312], [4.743, 7.749, 20.018], [4.882, 8.787, 18.19], [1.312, 4.229, 23.791], [3.061, 6.631, 21.783], [4.813, 1.421, 23.743], [4.21, 4.088, 13.973], [8.311, 6.669, 23.735], [0.042, 9.785, 15.298], [6.666, 6.208, 19.545], [10.061, 3.906, 21.976], [4.81, 8.04, 22.266], [1.311, 2.792, 22.264], [10.06, 5.377, 23.364], [3.16, 7.535, 17.892], [6.745, 1.245, 19.693], [1.672, 3.8, 16.042], [4.809, 2.79, 22.268], [6.558, 1.382, 21.783], [8.807, 2.629, 13.652], [3.69, 1.05, 14.31], [4.726, 3.239, 16.308], [8.709, 9.594, 16.268], [10.158, 6.54, 15.96], [2.718, 2.556, 12.445], [1.458, 8.993, 18.254], [2.589, 6.129, 16.196], [6.7, 4.602, 15.057], [2.932, 2.252, 17.978], [7.606, 1.838, 15.363], [7.648, 5.764, 14.005], [4.998, 3.612, 11.6], [7.924, 3.353, 16.903], [6.296, 9.923, 19.038], [9.558, 3.83, 15.508], [6.896, 10.333, 14.89], [0.68, 2.99, 11.14], [8.205, 10.491, 13.173], [4.903, 10.151, 16.507], [0.411, 8.756, 13.633]]}, "structure_after_r2SCAN": {"cell_angstrom": [10.5, 10.5, 29.0], "elements": "O Si O Si O O O Si O O Si Si O O Si Si O Si O Si O O O O O O Si O O Si Si O Si O O O O O O O O O Si O Si Si Si Si O O O O O O O O Si Si O O O O Si Si O O Si O O O O Si O O Hf O Hf O O O O O O O Hf Hf O Hf O O O O O O O O O O O Hf O Hf O O O Hf Hf O Hf O Hf O O O O Hf O O O O O Hf Hf Hf O Hf O Hf O O O O O Hf Hf O Hf Hf Hf O Hf O Hf O Y O O O Ge O Y Y O O O Ge O Y O O Y Y O O O", "tags": "100110101110011100010110001110011100100000011001011110001000101100111110121121111111111222122111222222212111222122212121222111112221211222211122111111111111111111111", "positions_angstrom": [[6.72, 1.587, 12.245], [8.084, 5.656, 6.629], [2.458, 1.23, 7.826], [0.625, 9.946, 12.464], [4.124, 6.224, 9.967], [4.621, 7.228, 5.534], [2.287, 3.341, 9.823], [8.967, 0.831, 7.214], [3.954, 7.459, 12.244], [5.966, 8.292, 10.717], [3.152, 0.927, 12.624], [7.81, 8.662, 6.831], [7.625, 8.585, 8.464], [9.105, 1.761, 11.625], [3.157, 6.507, 11.233], [6.672, 9.267, 9.635], [8.011, 5.58, 8.258], [2.859, 3.557, 5.796], [8.404, 7.239, 6.302], [4.812, 4.668, 15.095], [5.014, 1.647, 7.272], [8.215, 6.898, 15.186], [0.243, 0.654, 13.522], [6.356, 9.006, 6.199], [0.539, 3.223, 7.994], [4.599, 8.04, 7.998], [5.489, 2.022, 11.245], [9.465, 4.31, 10.258], [6.351, 7.119, 13.113], [5.016, 5.669, 5.948], [3.93, 6.607, 8.424], [7.609, 10.242, 10.552], [1.254, 7.42, 9.239], [2.691, 5.091, 11.876], [9.648, 1.973, 6.265], [4.716, 5.544, 7.526], [1.191, 1.084, 10.142], [10.43, 6.488, 8.982], [6.643, 5.344, 5.864], [5.637, 10.237, 8.788], [2.336, 6.854, 8.182], [2.965, 3.714, 7.408], [6.07, 1.26, 8.419], [4.429, 5.272, 19.64], [5.437, 8.174, 12.292], [10.417, 3.417, 6.475], [4.815, 8.59, 6.468], [3.519, 3.801, 12.362], [9.85, 0.458, 8.508], [10.233, 9.79, 11.102], [1.201, 10.545, 16.054], [2.229, 10.153, 12.262], [1.773, 7.184, 10.748], [3.967, 4.629, 5.202], [7.546, 1.38, 7.772], [0.984, 8.976, 9.074], [8.071, 0.556, 11.864], [3.644, 0.997, 6.683], [3.87, 9.921, 6.253], [9.304, 4.615, 6.245], [4.343, 0.925, 11.516], [1.226, 3.705, 5.493], [9.294, 5.42, 9.222], [0.166, 4.241, 14.666], [8.76, 9.914, 6.426], [3.258, 1.998, 5.437], [0.331, 10.362, 9.651], [5.434, 9.524, 13.114], [6.0, 2.167, 9.736], [8.172, 5.059, 12.742], [0.129, 3.518, 13.26], [2.073, 2.758, 8.36], [8.103, 5.406, 19.3], [2.623, 9.214, 21.682], [2.993, 0.853, 16.132], [2.724, 4.996, 17.794], [0.871, 8.1, 21.968], [7.746, 7.9, 19.851], [9.453, 8.126, 18.048], [3.005, 10.288, 18.217], [0.405, 5.896, 14.547], [5.989, 2.253, 17.787], [4.332, 2.324, 19.772], [0.616, 0.282, 19.208], [2.407, 1.274, 19.414], [2.672, 6.412, 19.4], [6.112, 4.876, 17.782], [9.622, 0.186, 23.07], [7.87, 4.284, 23.496], [4.369, 4.284, 23.504], [0.274, 8.141, 15.89], [7.873, 1.478, 23.445], [0.873, 9.538, 23.494], [9.666, 2.842, 17.762], [4.278, 6.13, 15.482], [1.008, 7.834, 19.815], [9.62, 9.214, 21.681], [7.87, 9.536, 23.496], [4.371, 6.727, 23.447], [2.622, 5.434, 23.072], [9.618, 1.437, 21.486], [2.623, 0.183, 23.073], [0.868, 6.728, 23.439], [-0.185, 5.786, 17.253], [0.867, 1.48, 23.443], [9.587, 1.635, 19.362], [4.5, 3.773, 18.144], [7.846, 2.582, 19.916], [6.121, 0.184, 23.073], [2.624, 3.964, 21.682], [7.869, 2.848, 21.97], [8.196, 0.313, 18.817], [6.117, 3.965, 21.683], [2.623, 1.437, 21.49], [4.372, 9.535, 23.5], [0.903, 3.918, 17.906], [6.116, 6.688, 21.491], [6.159, 7.645, 17.694], [6.119, 9.216, 21.68], [0.944, 2.729, 19.777], [9.621, 6.686, 21.486], [7.87, 8.099, 21.97], [6.12, 5.433, 23.074], [9.67, 6.567, 19.353], [0.83, 5.297, 19.46], [7.692, 9.038, 17.985], [4.243, 7.888, 19.762], [4.467, 8.808, 17.886], [0.874, 4.286, 23.496], [2.622, 6.687, 21.489], [4.374, 1.478, 23.449], [3.947, 4.182, 13.842], [7.872, 6.725, 23.44], [-0.553, 9.851, 14.821], [6.302, 6.279, 19.295], [9.622, 3.962, 21.681], [4.371, 8.097, 21.971], [0.873, 2.848, 21.969], [9.622, 5.434, 23.069], [2.706, 7.618, 17.606], [6.332, 1.285, 19.403], [1.292, 3.928, 15.806], [4.37, 2.847, 21.973], [6.12, 1.439, 21.489], [8.342, 3.027, 13.366], [3.524, 1.009, 14.21], [4.472, 3.488, 16.137], [8.145, 9.716, 16.074], [9.827, 6.664, 15.773], [2.544, 2.478, 12.395], [0.969, 9.071, 17.899], [2.278, 6.195, 15.924], [6.439, 4.75, 14.836], [2.516, 2.329, 17.67], [7.318, 2.032, 15.084], [7.364, 5.997, 13.888], [4.925, 3.483, 11.632], [7.581, 3.452, 16.708], [5.842, 9.977, 18.755], [9.165, 4.105, 15.268], [6.422, 10.578, 14.717], [0.559, 2.909, 11.1], [8.25, 10.306, 13.316], [4.56, 10.042, 16.206], [0.178, 8.693, 13.397]]}, "run_times": ["melt and quench of 2 cells with the learned potential PET-MAD, 64 runs (165 atoms): 2,286 to 6,324 s each on 4 vCPUs (AMD EPYC, Intel Xeon).", "r²SCAN relaxation, 128 runs (165 atoms): 93 to 1,275 s each on 16 vCPUs (AMD EPYC, Intel Xeon).", "HSE06 single point, 4 runs (165 atoms): 415 to 929 s each on 16 vCPUs (AMD EPYC, Intel Xeon)."]}